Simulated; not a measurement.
{"formula": "Cs2Ni3S4", "space_group": "P6_3/mmc", "property": "spin–orbit splittings at the band edges", "method": {"name": "r²SCAN with spin–orbit coupling", "program": "dft", "known_error": "In our tests on 11 semiconductors with no atom heavier than tellurium, r²SCAN's split-off energies were typically 5% under the measured ones (in Carrier and Wei, arXiv:cond-mat/0403409), while its gaps are usually too narrow, and its spin splittings have had only one test against measurement (Sakano et al., arXiv:1205.3005)."}, "notes": ["The bands, and so the gap, were made self-consistent with spin–orbit coupling, with no atom moved.", "The crystal has an inversion, which with time reversal keeps every level twofold, so no band's spins are split.", "Coordinates of k are in the reciprocal axes of the conventional cell.", "The remaining notes are on the crystal's structure and ground state.", "The gap in r²SCAN+rVV10 is typically 20 to 30% too narrow, by our tests."], "values": {"r²SCAN_gap_without_the_coupling_eV": 1.13, "r²SCAN_gap_with_the_coupling_eV": 1.13, "valence_top_at": "K", "conduction_bottom_at": "near k = (0.19, 0.19, 0)", "valence_spin_splitting_meV": 0, "valence_spin_splitting_coefficient_α_eV_Å": 0, "conduction_spin_splitting_meV": 0, "conduction_spin_splitting_coefficient_α_eV_Å": 0}, "structure": {"cell": {"a": 5.81, "c": 14.951}, "sites": [["Cs", "4f", "1/3", "2/3", 0.0877], ["Ni", "6h", 0.8337, 0.6674, 0.25], ["S", "4e", 0, 0, 0.1548], ["S", "4f", "1/3", "2/3", 0.6548]], "relaxed_in": "r²SCAN+rVV10", "starting_structure": "a calculated one from the Materials Project"}, "ground_state": {"method": "r²SCAN+rVV10", "program": "dft", "energy_above_hull_meV_per_atom": 0, "magnetic_order": "none"}, "notes_on_the_results": {"notes": ["Without the coupling, neither edge is a threefold level that lies clear of the other bands, so no split-off energy is given."]}, "run_times": {"this_property": ["r²SCAN single point, 2 runs (18 atoms): 14 s (32 k-points) and 19 s (147 k-points) on 4 vCPUs (AMD EPYC).", "r²SCAN single point with band energies, 3 runs (18 atoms, 32 k-points): from 10 s (bands at 33 k-points) to 11 s (bands at 42 k-points) on 16 vCPUs (AMD EPYC), summing to 31 s.", "r²SCAN+SOC single point with band energies (18 atoms, 32 k-points, with a search for the band edges over many further k-points): 20 s on 16 vCPUs (AMD EPYC).", "Together these used 16 vCPU-minutes."]}}